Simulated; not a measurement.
{"formula": "Sr6YRh(BO3)6", "space_group": "R-3", "property": "point defect", "of": {"defect": "Rh vacancy"}, "method": {"name": "HSE06 supercell at one k-point, with the atoms held where r²SCAN left them after a search in PBEsol, and corrected for its size", "program": "VASP 6.6.1, with our DFT code for the band gap and the permittivities, and pydefect 0.10.1 for the correction", "known_error": "This sort of defect wasn't checked systematically, but donors' levels deeper than 0.1 eV were 0.3 eV from measured ones on average, and anion vacancies' 0.5 eV; it binds localised holes less deeply than our study in r²SCAN, by up to 2 eV in the widest gaps."}, "notes": ["Charges from +1 to −3 were calculated, in a supercell of 128 atoms whose images lie 12.2 Å apart. There, at one mean-value k-point, away from Γ, VASP relaxed 24 defect structures with PBEsol, and then, with r²SCAN, the best at each charge that the defect held. A relaxation stops, often at its first step in the second functional, once it is predicted to gain under 4 meV more in the first or 8 meV in the second, and that gain is counted. One that runs out of steps may have up to 50 meV left. The size correction (after Kumagai and Oba) uses a static permittivity of 10.1 to 10.3 by axis.", "Only the nearest neighbours are listed, so longer bonds may be left out.", "In such a compound of Rh, HSE06's gap may be too wide as well as too narrow, and the levels' depths err with it.", "The remaining notes are on the crystal's structure and ground state.", "In our tests on compounds of Rh, Ir, Pd, Pt or Au with oxygen or a halogen, the gap in r²SCAN was typically 30 to 50% narrower than HSE06's, which may itself be too wide."], "caution": "Some of these results are doubtful; see the notes after them.", "values": {"host_band_gap_eV": 4.39, "stable_charges": null, "transition_levels": [{"charges": "+1/-2", "above_valence_band_eV": null, "below_conduction_band_eV": null}, {"charges": "-2/-3", "above_valence_band_eV": 0.94, "below_conduction_band_eV": 3.45}]}, "structure": {"cell": {"a": 12.231, "c": 9.116}, "sites": [["Sr", "18f", 0.0427, 0.4708, 0.3034], ["Y", "3a", 0, 0, 0], ["Rh", "3b", 0, 0, 0.5], ["B", "18f", 0.0562, 0.1928, 0.2408], ["O", "18f", 0.0071, 0.2631, 0.1873], ["O", "18f", 0.0322, 0.8726, 0.1534], ["O", "18f", 0.0419, 0.1631, 0.3895]], "relaxed_in": "r²SCAN", "starting_structure": "a calculated one from the Materials Cloud three-dimensional crystals database, as copied in the data set Massive Atomic Diversity"}, "ground_state": {"method": "r²SCAN", "program": "our DFT code", "energy_above_hull_meV_per_atom": 0, "magnetic_order": "none"}, "notes_on_the_results": {"notes": ["VASP then ran HSE06 on four of the defect's structures and on the perfect cell, with the atoms held. Those are the states that were stable in r²SCAN or might become so, and the hybrid hasn't tested any other charge. The valence-band top is the perfect cell's highest level, moved by r²SCAN's step from its k-point to the true top, and the gap of 4.4 eV is HSE06's by our DFT code.", "As the Fermi level rises through the gap, the defect's charge seems to go from +1 to −2, then −3. (+1/−2) isn't settled: at a charge of 0, its hole might trap itself in so polar a crystal, and no distortion that would trap it was calculated. The charge of +1 may not be stable at all, since the state at a charge of 0 may lie lower. (−2/−3) lies 0.94 eV above the valence-band top and 3.45 eV below the conduction-band bottom.", "Counting from the valence-band top, the study from r²SCAN's energies, in the same gap, has (+1/−2) unsettled at 0.53 eV; (−2/−3) at 1.42 eV. That study's energy at a charge of −2 isn't plain r²SCAN's, whose self-interaction tends to spread a carrier. The trapped hole's energy is taken from its orbital, as calculated in the same structure without that carrier.", "At a charge of −3, its 6 nearest O (at first 2.06 Å away) move about 0.4 Å outwards. At a charge of −2, with one unpaired electron and 90% of the atoms' spin on two O, its 6 nearest O (at first 2.06 Å away) move about 0.35 Å outwards. At a charge of +1, one O atom nearby moves 2.4 Å, into the empty site, and then has 2 O at 1.47 Å.", "At a charge of +1, HSE06 leaves a force of 1.3 eV/Å, net of any in the perfect cell, on an atom, so that state might gain up to some tenths of an eV by relaxing. With self-interaction taken out, the study in r²SCAN traps a hole 1.42 eV from the valence-band top, at a charge of −2. Methods can differ by half an eV or more on such a carrier, even on one structure.", "At a charge of +1, 0 and −1 at least one starting structure didn't settle, or rearranged the whole cell, and is left out. At a charge of −1 or above, the vacancy's holes can bond the anions around it in many ways. So further starting structures brought those anions together, or moved one towards the empty site. The most promising new structures, if any, were also relaxed in r²SCAN, and count where it finds them clearly lower. A still lower one isn't ruled out.", "These further numbers aren't settled. By HSE06's own states, at +1, −1, −2 and −3, (+1/−2) lies 0.81 eV above the valence-band top."]}, "run_times": {"this_property": ["Our DFT code, r²SCAN single point (32 atoms, 3×3×3 k-mesh): 12 s on 4 vCPUs (AMD EPYC).", "Our DFT code, HSE06 single point with band energies (32 atoms, 3×3×3 k-mesh, bands at 2 k-points): 1.7 min on 16 vCPUs (AMD EPYC).", "Our DFT code, r²SCAN single point with band energies (32 atoms, 4×4×4 k-mesh, bands at 4 k-points): 8 s on 16 vCPUs (AMD EPYC).", "Our DFT code, r²SCAN DFPT Γ-point phonons, permittivity and Born charges with their ground state (32 atoms, 54 k-points, further k-points of its own for the field's response): 95 s on 16 vCPUs (AMD EPYC).", "pydefect, finite-size charge corrections, 30 runs: 2 to 5 s each on 4 vCPUs, summing to 76 s.", "Its runs, timed or not, include those on the perfect crystal, and the semilocal search for the defect's structures."]}}